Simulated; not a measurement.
{"step": "RuCp2* + H* → Ru(Cp)* + CpH*", "covered_by": "H*, 16 in the cell, or 10.1 a nm²", "abbreviations": {"CpH": "cyclopentadiene, C5H6", "Cp": "cyclopentadienyl, C5H5"}, "face": "Ru(0001)", "about": "Part of a network of reactions for the thermal atomic layer deposition of Ru on itself. The slab was cut from the crystal at rev-vdW-DF2's lattice (a = 2.711, c = 4.276 Å), and is 6.4 Å thick, with its lowest 50% of atoms held. In rev-vdW-DF2's tests of this slab with Cl, CO and an adatom, a finer k-mesh than the energies' moved an energy of adsorption by up to 0.01 eV (0.5%), a wider cell (where the site was the same) by 0.01 eV (0.6%), and more held layers by 0.07 eV (3.3%), where the percentages are of those energies' mean size.", "method": "Plane-wave PAW DFT in our DFT code. rev-vdW-DF2 made the structures and vibrations, from starts that learned potentials proposed, and r²SCAN+rVV10, optB88-vdW and RPBE are single points on those structures. optB88-vdW is close kin to rev-vdW-DF2, so their agreement shows little. RPBE has no dispersion, so it binds large fragments too weakly, to the slab and to each other. A star marks what is adsorbed. Energies are electronic, with no zero-point energy unless they say so. PET-MAD ran with D3 dispersion. The slab is Ru100, with its lowest 50 atoms held, in a cell of 1.59 nm² by 27.5 Å, with a dipole correction. Its k-mesh is 2×2 shifted for structures and 3×3 shifted for energies, which are extrapolated from a Gaussian smearing of 0.2 eV. Each energy had a search for lower electronic states. rev-vdW-DF2's also tested for a magnet, and the other methods have spin only where it found one. In a bond or a structure the slab's atoms are marked (s) and the layer's (l), and z is from the slab's highest atom under the layer alone. Atoms count as bonded within 1.22 times the sum of their covalent radii plus 0.1 Å, and hollows of different stacking aren't told apart. Wavenumbers are with the slab held still, so by the reduced mass the stretch of a bond to one of its atoms is too low, by up to about half where that atom is much the lighter. The layer is held still too, so the stretch of a heavy atom's bond to one of its light atoms can be several times too low. The layer's copies are spectators, and whatever the equation names is added to them. Every structure has that same count, which stay whole on the slab but are arranged anew, and its energy is taken against the layer alone, as its own search arranged it, which needn't be the lowest way. What is added can squeeze the spectators into the rest of a small cell, which can cost more than on a wide face at this coverage. Only a metal atom that is added, bare or in a complex, may bond to spectators, and not if one of its ligands is their like. Any other bond to one counts as another species, and so as another step. Whether such a layer would form, or last at a process's temperature, isn't tested here. Each reactant and product is at its lowest found, in a cell of its own with the whole layer. But RuCp2* was sought by landing the free molecule, so a lower form may lie behind a barrier. A path may pass through such a form, and the values still count from the given one.", "the_layer_alone_in_rev-vdW-DF2": {"copies_by_their_bonds": {"H to 3 Ru": 16}}, "search": "The learned potential PET-MAD began 64 scans, and refined the lowest. DFT tried 3 of its lowest paths, and a lower one may exist. Moves between sites, of the spectators too, are taken to be faster than the step.", "known_errors": ["Against 15 barriers of small molecules on Ru, Rh, Ir and NiAl, derived from measurements (three are those of functionals that match molecular beams, one of them RPBE), the mean absolute error was 0.41 eV (46% of the mean size) in rev-vdW-DF2, 0.50 (55%) in r²SCAN+rVV10, 0.35 (39%) in optB88-vdW and 0.16 (18%) in RPBE. On average rev-vdW-DF2 put the 7 from the gas 0.56 eV (77%) too low, the 5 splittings on the surface 0.29 eV (31%) too low and the 3 recombinations 0.28 eV (22%) too high. In rev-vdW-DF2, 29 differences between them of over 0.2 eV (0.87 on average) were 58% off, and 86% had the right sign. So rev-vdW-DF2 missed our pass mark (0.2 eV and 25%, with differences under 50% off and 85% right in sign). RPBE met it. Trends between faces are barely tested. No measured case had a halogen, a precursor or a large ligand, or was on Mo or a silicide.", "In all 26 whole reactions that were checked against tabulated enthalpies (of metal halides, carbonyls and RuO₄), all four methods put the way from the gaseous precursor to the film too far uphill, by a mean 1.6 to 1.9 eV a molecule (47% to 57% of the mean size). Their spread doesn't show this error, and how it's shared among the steps is unknown.", "That check is of clean faces. Among spectators only two values were checked, water's binding among O on Ru and CO's barrier to burning among O on Rh (with 0.44 of a layer, against the measured 0.5), and the mean absolute error was 0.18 eV (20% of the mean size) in rev-vdW-DF2, 0.33 (37%) in r²SCAN+rVV10, 0.18 (21%) in optB88-vdW and 0.27 (30%) in RPBE. These are too few for a pass.", "A lower arrangement may exist. A fragment that is no step's reactant has seldom had such a start.", "Of 161 random states and tops on covered faces, a search twice as long from another seed found one lower by over 0.1 eV for 29 (18%), by 1.12 eV at most, and only a higher one for 25. It found one for 1 of the 2 that had none.", "In 14 random cases with no spin in the narrower cells, VASP's r²SCAN+rVV10 gave the saddles' heights over their two ends within 0.008 eV of this program's on average (1.0% of their mean size), and 0.04 eV at worst."], "outcome": "On the lowest proposed path DFT couldn't converge this step's saddle, so the barrier is only an estimate, which may be too high or too low. The top is no stationary point: DFT relaxed it with its reacting coordinates held where PET-MAD's path was highest, and with springs on any other bond within the adsorbate that was about to part. Its distances from the slab were held too, as a first relaxation slid away from that point or was otherwise unsound. ", "in_rev-vdW-DF2": {"apart": {"RuCp2*": "C to 1 Ru (×3); H to 1 Ru", "H*": "H to 3 Ru"}, "at_the_top": {"bonds_to_the_slab_Å": {"H22–Ru(s)": [1.86, 1.87, 2.01]}, "own_bonds_Å": {"Ru1–C2": 2.13, "Ru1–C4": 2.12, "C2–C4": 1.45, "Ru1–C6": 2.22, "C4–C6": 1.43, "Ru1–C8": 2.27, "C6–C8": 1.43, "Ru1–C10": 2.22, "C2–C10": 1.43, "C8–C10": 1.42, "Ru1–C12": 2.27, "C12–C14": 1.42, "C14–C16": 1.42, "Ru1–C18": 2.37, "C16–C18": 1.42, "Ru1–C20": 2.14, "C12–C20": 1.43, "C18–C20": 1.43}, "bader_charge_e": 0.03, "bader_charges_e": {"Ru1": 0.63, "C2": -0.08, "C4": -0.09, "C6": -0.11, "C8": -0.11, "C10": -0.09, "C12": -0.11, "C14": -0.07, "C16": -0.07, "C18": -0.11, "C20": -0.1}, "work_function_eV": {"the_layer_alone": 5.28, "with_it": 4.11}, "wavenumbers_cm-1": "127i 41i 19 24 31 56 74 103 129 188 243 299 337 375 419 529 535 576 595 611 713 724 772 786 796 806 812 820 825 841 847 860 869 886 903 968 988 989 998 1021 1032 1038 1048 1096 1103 1116 1225 1239 1327 1336 1351 1363 1387 1395 1408 1411 3028 3050 3061 3087 3108 3124 3134 3138 3145 3147", "to_the_nearest_spectators_Å": ["H9–H(l) 2.24", "H15–H(l) 2.42", "H22–H(l) 2.68"]}}, "notes": ["Some of the clean face's values are from a cell of another width.", "The clean face's top is no saddle."], "run_times": ["a search for a fragment's layers with the learned potential PET-MAD (138 atoms): 2,236 s on 16 vCPUs (AMD EPYC).", "anneals by molecular dynamics, and relaxations with a learned potential, and not DFT (116 atoms): 110 s on one shared H100.", "relaxations with a learned potential, and not DFT (116 atoms): 1 s on one shared H100.", "rev-vdW-DF2 relaxation of a slab in our DFT code, 5 runs (116 atoms): 65 to 99 s each on 16 vCPUs (AMD EPYC, Intel Xeon).", "rev-vdW-DF2 single point on a slab in our DFT code, with a search for lower electronic states, 4 runs (116 to 138 atoms): 39 to 3,961 s each on 16 vCPUs (AMD EPYC, Intel Xeon).", "a search for a fragment's poses with the learned potential PET-MAD (121 atoms): 428 s on 16 vCPUs (AMD EPYC).", "a search for a step's saddles with the learned potential PET-MAD, 2 runs (122 to 138 atoms): 3,989 to 7,748 s each on 16 vCPUs (AMD EPYC).", "a search for a fragment's poses among spectators with the learned potential PET-MAD (137 atoms): 304 s on 16 vCPUs (AMD EPYC).", "rev-vdW-DF2 search for a saddle and its ends in our DFT code, with the learned potential PET-MAD choosing the steps (138 atoms): 18,317 s on 16 vCPUs (AMD EPYC).", "r²SCAN+rVV10 single point on a slab in our DFT code, with a search for lower electronic states, 2 runs (116 to 138 atoms): 326 to 611 s each on 16 vCPUs (AMD EPYC, Intel Xeon).", "optB88-vdW single point on a slab in our DFT code, with a search for lower electronic states, 2 runs (116 to 138 atoms): 128 to 281 s each on 16 vCPUs (AMD EPYC, Intel Xeon).", "RPBE single point on a slab in our DFT code, with a search for lower electronic states, 2 runs (116 to 138 atoms): 71 to 112 s each on 16 vCPUs (AMD EPYC).", "rev-vdW-DF2 relaxation of a held top in our DFT code, with the learned potential PET-MAD choosing the steps (138 atoms): 223 s on 16 vCPUs (AMD EPYC).", "rev-vdW-DF2 force constants of an adsorbate by finite differences in our DFT code, 4 runs (138 atoms): 991 to 1,362 s each on 16 vCPUs (AMD EPYC)."]}